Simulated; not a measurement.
{"formula": "C9H8N4", "space_group": "P2_1", "property": "relaxed structure and formation energy", "method": {"name": "r²SCAN+rVV10", "program": "dft", "known_error": "On molecular and organic crystals with hydrogen in our tests, none with a Hubbard U, it put 14 formation energies 0.1 eV per atom below their measured enthalpies, and made volumes 5% too small, on average. Its competing phases and elements may have used any of our builds. Put on one zero, their energies agreed within 0.13 meV per atom in nine of ten, but about one magnetic run in fifty ended in another state."}, "notes": ["The hull is built from a list of measured and predicted phases of these elements, in the same method. Most of those were relaxed by a learned potential and then loosely by DFT, which in a few left the potential's cell as it was.", "The formation energy leaves out zero-point energy, which matters with so much hydrogen, and in our tests those of compounds rich in N–H bonds lay 0.06 to 0.19 eV per atom below their measured enthalpies.", "The cohesive energy is relative to free atoms, and not to free molecules.", "An organic compound can lie far above the hull and still keep, since its bonds change only over high barriers.", "The groups are judged by their atoms' distances, and leave out bonds to metals.", "A label such as C1 counts that element's sites, in the structure's order.", "The formation energy is relative to graphite, H₂ molecules and N₂ molecules.", "Our list of phases has no other structure of this formula, so none was compared.", "In a crystal of molecules, the gap in r²SCAN+rVV10 was typically 35 to 45% narrower than by G₀W₀ in our tests."], "structure": {"cell": {"a": 7.204, "b": 4.437, "c": 12.685, "beta": 103.86}, "sites": [["C", "2a", 0.0277, 0, 0.3267], ["C", "2a", 0.0757, 0.9076, 0.8349], ["C", "2a", 0.0901, 0.7911, 0.4111], ["C", "2a", 0.1287, 0.1246, 0.9212], ["C", "2a", 0.1521, 0.0814, 0.2594], ["C", "2a", 0.199, 0.8211, 0.767], ["C", "2a", 0.2701, 0.6676, 0.4287], ["C", "2a", 0.3349, 0.948, 0.2778], ["C", "2a", 0.3922, 0.7451, 0.3612], ["H", "2a", -0.0067, 0.7316, 0.4613], ["H", "2a", 0.0224, 0.1758, 0.967], ["H", "2a", 0.2553, 0.4277, 0.0847], ["H", "2a", 0.3394, 0.9247, 0.7795], ["H", "2a", 0.3181, 0.5106, 0.495], ["H", "2a", 0.4282, 1.0099, 0.2256], ["H", "2a", 0.4684, 0.5279, 0.0465], ["H", "2a", 0.4671, 0.1429, 0.6245], ["N", "2a", 0.0967, 0.286, 0.1788], ["N", "2a", 0.1506, 0.6231, 0.6893], ["N", "2a", 0.2949, 0.2538, 0.9441], ["N", "2a", 0.3324, 0.4469, 0.0263]], "relaxed_in": "r²SCAN+rVV10", "before_relaxation": {"source": "a measured one from the Crystallography Open Database", "space_group": "P2_1", "cell": {"a": 7.314, "b": 4.54, "c": 12.823, "beta": 103.9}, "sites": [["C", "2a", 0.0362, 0, 0.3275], ["C", "2a", 0.0697, 0.8995, 0.8325], ["C", "2a", 0.1006, 0.7953, 0.4112], ["C", "2a", 0.1258, 0.1177, 0.9173], ["C", "2a", 0.1556, 0.078, 0.2592], ["C", "2a", 0.1897, 0.8151, 0.7636], ["C", "2a", 0.2761, 0.6749, 0.4265], ["C", "2a", 0.3351, 0.9457, 0.2755], ["C", "2a", 0.3945, 0.7488, 0.3579], ["H", "2a", 0.0215, 0.7413, 0.4569], ["H", "2a", 0.0398, 0.1714, 0.959], ["H", "2a", 0.27, 0.4272, 0.0709], ["H", "2a", 0.3104, 0.9041, 0.7749], ["H", "2a", 0.3191, 0.5401, 0.4838], ["H", "2a", 0.4148, 0.9932, 0.2293], ["H", "2a", 0.454, 0.5042, 0.0367], ["H", "2a", 0.4843, 0.1616, 0.6311], ["N", "2a", 0.0988, 0.2804, 0.1787], ["N", "2a", 0.1408, 0.6216, 0.6863], ["N", "2a", 0.2895, 0.2395, 0.9371], ["N", "2a", 0.3281, 0.4442, 0.0171]]}}, "values": {"formation_energy_eV_per_atom": 0.051, "energy_above_hull_meV_per_atom": 244, "cohesive_energy_eV_per_atom": 5.06, "band_gap_eV": 2.17, "gap_is_direct": false, "least_direct_gap_eV": 2.31, "density_g_per_cm3": 1.45, "volume_Å3_per_atom": 9.37, "magnetic_order": "none", "covalent_groups_of_non_metals_per_formula_unit": {"C9H8N4": 1}, "dimensions_of_bonding": 0, "is_polar": true, "nearest_neighbours_Å": {"H–N": 1.02, "C–H": 1.08, "C–N": 1.3}, "neighbours": {"C1, C2 and C5": "1 N at 1.33 to 1.37 Å and 2 C at 1.41 to 1.44 Å", "C3, C7, C8 and C9": "1 H at 1.08 to 1.09 Å and 2 C at 1.38 to 1.41 Å (C–C–C 120 to 121°)", "C4 and C6": "1 H at 1.09 Å, 1 N at 1.30 Å and 1 C at 1.43 to 1.44 Å (N–C–C 122 to 123°)", "H1, H2, H4, H5, H6 and H8": "1 C at 1.08 to 1.09 Å", "H3 and H7": "1 N at 1.02 to 1.03 Å, facing 1 N at 1.94 to 1.96 Å (N–H···N 165 to 166°)", "N1 and N2": "2 C at 1.30 to 1.37 Å (117 to 118° apart)", "N3": "1 C at 1.30 Å and 1 N at 1.33 Å (C–N–N 118°)", "N4": "2 H at 1.02 and 1.03 Å (120° apart) and 1 N at 1.33 Å"}, "lowest_mixture_of_other_formulas": [{"formula": "NH3", "space_group": "P2_13", "share_of_atoms": 0.381, "formation_energy_eV_per_atom": -0.365, "structure_is_from": "the Materials Project"}, {"formula": "C", "share_of_atoms": 0.381}, {"formula": "C3H6N6", "space_group": "P2_1/c", "share_of_atoms": 0.238, "formation_energy_eV_per_atom": -0.23}], "energy_above_that_mixture_meV_per_atom": 244}, "measured": ["Measured at 100 K: a = 7.314 Å, b = 4.540 Å, c = 12.823 Å and β = 103.90° (Goswami et al., New J. Chem., 2014; COD 7054472). The relaxed volume is 4.8% smaller. In the measured cell, the relaxed fractional coordinates put every atom but H within 0.12 Å of its measured place, and every H within 0.24 Å. A measured place of H is often rough, above all where it was found with X-rays, which hardly see H and put it too near the atom that it is bonded to.", "Measured: volume 9.84 Å³/atom (100 K, diffraction)."], "notes_on_the_results": {"notes": ["DFT reaches this structure both by itself and after a learned potential has taken the relaxation's first steps. No distortion of lower symmetry was looked for, except any that an order of spins or orbitals brings, so the crystal may be unstable against one.", "The strongest bonds, judged by their lengths, form separate C₉H₈N₄ groups, and the shortest contact between those is H–N at 1.94 Å. Between atoms other than H it is N–N at 2.95 Å.", "No moments survive from a start with parallel spins.", "The band gap is indirect, from the zone-boundary point k = (0.5, 0.5, 0) to a point near k = (0.2, 0, 0.2). The least direct gap lies at a point near k = (0.02, 0.45, 0.08). Here k is in the reciprocal axes of the conventional cell."]}, "run_times": {"relaxation_and_ground_state": ["The learned potential PET-MAD, first guess at the structure, which DFT may not use (42 atoms): 28 s on 4 vCPUs (AMD EPYC).", "r²SCAN+rVV10 single point, 2 runs (42 atoms, 24 k-points, spin-polarised): 18 to 20 s each on 16 vCPUs (Intel Xeon).", "r²SCAN+rVV10 relaxation, 3 runs (42 atoms): from 17 s (18 k-points, 10 steps) to 57 s (24 k-points, 15 steps) on 16 vCPUs (Intel Xeon), summing to 94 s.", "r²SCAN+rVV10 single point with band energies, 3 runs (42 atoms, 30 k-points): from 7 s (bands at 10 k-points) to 20 s (bands at 54 k-points) on 16 vCPUs, summing to 41 s.", "Together these used 48 vCPU-minutes."]}}